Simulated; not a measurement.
{"formula": "Zr6Ru7Ga16", "space_group": "Fm-3m", "property": "Bader charges", "method": {"name": "r²SCAN, with Bader's analysis of the density", "program": "our DFT code", "known_error": "In our tests on over 100 crystals, our DFT code's and VASP's mean charges of an element differed by 0.01 e in the median, and by about 0.3 e at most, in perchlorates, where our DFT code's match a calculation with all the electrons."}, "notes": ["Sites are numbered by element in the order of the structure's list, and are given only where an element's atoms differ by 0.05 e or more.", "A Bader charge is not an oxidation state: in a salt it's usually smaller, and in an alloy it also counts how the atoms share the space.", "Our own script averages the atoms' charges, and gives any maximum of the density on a bond between two like atoms of a non-metal or metalloid to those atoms.", "Electrons between the atoms, as in an electride, count as an atom's unless the density has a maximum there."], "structure": {"cell": {"a": 12.322}, "sites": [["Zr", "24e", 0.2833, 0, 0], ["Ru", "4a", 0, 0, 0], ["Ru", "24d", 0, 0.25, 0.25], ["Ga", "32f", 0.1238, 0.1238, 0.1238], ["Ga", "32f", 0.3445, 0.3445, 0.3445]], "relaxed_in": "r²SCAN", "starting_structure": "a calculated one from the Materials Project"}, "values": {"mean_charges_e": {"Zr": 1.46, "Ru": -1.09, "Ga": -0.07}, "charges_of_unlike_sites_e": {"Ru1": -1.01, "Ru2": -1.11, "Ga1": 0.07, "Ga2": -0.21}, "mean_basin_volumes_Å3": {"Zr": 15.5, "Ru": 19.1, "Ga": 15.1}}, "ground_state": {"method": "r²SCAN", "program": "our DFT code", "energy_above_hull_meV_per_atom": 64, "magnetic_order": "none"}, "run_times": {"this_property": ["Our DFT code, r²SCAN single point with Bader charges (29 atoms, 6×6×6 k-mesh): 24 s on 16 vCPUs (Intel Xeon)."]}}